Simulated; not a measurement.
{"formula": "TmOI", "space_group": "P4/nmm", "property": "electric field gradients and quadrupole couplings", "method": {"name": "r²SCAN+rVV10", "program": "our DFT code", "known_error": "In our tests on 74 crystals, 83 quadrupole couplings of various elements lay typically 10% from the measured ones, and within 25% four times in five, though small ones can be far off."}, "notes": ["The gradients are for atoms at rest. Vzz is the tensor's principal value of largest size. A coupling is the size of eQVzz/h, for the isotope's tabulated quadrupole moment Q (Stone, IAEA, INDC(NDS)-0833, 2021).", "Spin–orbit coupling is left out, which can move the gradients at and beside I. In our tests it moved some heavy elements' by next to nothing, and Bi's in Bi₂Se₃ by over half.", "Any hyperfine field from the 4f moments of Tm is left out.", "The remaining notes are on the crystal's structure and ground state.", "Tm is calculated as trivalent, with its 4f electrons held in the core, so their moment and levels are left out. Its PAW file is pslibrary's, regenerated with an added f projector that was set by agreement with VASP.", "Tm's empty 4f level may really lie below the conduction band, and narrow the gap.", "The gap in r²SCAN+rVV10 is usually too narrow, unless a real 4f level lies inside it.", "With spin–orbit coupling a gap in r²SCAN+rVV10 is usually too narrow, so it needn't be nearer the real one than the gap without.", "The ground state's values with spin–orbit coupling are our DFT code's without it, plus the changes that VASP finds in r²SCAN, since our DFT code can't add it with our PAW files that hold 4f electrons in the core."], "caution": "The crystal's structure or ground state is in some doubt; see the notes after the results.", "values": {"sites": {"Tm": {"Vzz_1e21_V_per_m2": null}, "O": {"Vzz_1e21_V_per_m2": 0.6, "asymmetry": 0.0, "isotope": "17O", "quadrupole_coupling_size_MHz": 0.373, "highest_NQR_line_MHz": 0.112}, "I": {"Vzz_1e21_V_per_m2": -5.14, "asymmetry": 0.0, "Vzz_axis": "along c", "isotope": "127I", "quadrupole_coupling_size_MHz": 85.6, "highest_NQR_line_MHz": 25.7}}}, "structure": {"origin_choice": 2, "cell": {"a": 3.85, "c": 9.156}, "sites": [["Tm", "2c", 0.25, 0.25, 0.1155], ["O", "2a", 0.75, 0.25, 0], ["I", "2c", 0.25, 0.25, 0.6786]], "relaxed_in": "r²SCAN+rVV10", "starting_structure": "a measured one from the Crystallography Open Database"}, "ground_state": {"method": "r²SCAN+rVV10", "program": "our DFT code", "energy_above_hull_meV_per_atom": 0, "magnetic_order_without_4f_moments": "none"}, "notes_on_the_results": {"notes": ["In 10²¹ V/m², Vzz comes out as +19.9 (asymmetry 0.00) at Tm. That isn't given as a value, since the 4f electrons are frozen as a round shell, which leaves out their own gradient.", "By Löwdin's projections, I's p orbital along the axis of Vzz holds 1.81 electrons, and the two across it 1.77 each on average. These counts move charge from anions to cations, so they compare only between sites with like neighbours, and to about 0.03 electron. In our tests an imbalance of under 0.2 electron followed the gradient poorly.", "The remaining notes are on the crystal's structure and ground state.", "Learned potentials relaxed some other structures of this formula and put them higher, and DFT didn't calculate them, so one may still be lower.", "The ground state's band edges weren't searched for again with spin–orbit coupling, so its gap with that may be too wide."]}, "run_times": {"this_property": ["Our DFT code, r²SCAN+rVV10 single point with electric field gradients (6 atoms, 294 k-points): 7 s on 4 vCPUs (AMD EPYC).", "Our DFT code, r²SCAN+rVV10 single point (6 atoms, 294 k-points): 12 s on 4 vCPUs (AMD EPYC).", "Together these used 76 vCPU-seconds."]}}